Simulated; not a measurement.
{"formula": "Zn2GeO4", "space_group": "R-3", "property": "infrared spectrum", "method": {"name": "r²SCAN, from the harmonic vibrations at Γ and the Born charges", "program": "dft", "known_error": "In our tests of r²SCAN on 200 measured infrared and Raman lines of 41 crystals, half of the frequencies were within 1.6% and nine in ten within 7%, soft ones worst, but no intensity was compared with a measurement."}, "notes": ["By symmetry, the optical modes are 21Ag + 21Eg, seen in Raman spectra alone; and 20Au + 20Eu, seen in infrared spectra alone.", "The lines are at their harmonic, transverse frequencies. Stability away from Γ wasn't calculated. Only some are described one by one, mostly the strongest. Intensities are areas, averaged over directions and for a mole of the formula as it's written. A relative one has the largest as 100, and is null where symmetry forbids the line. Brackets give the direction of the field that is absorbed. Only the main shares of the kinetic energy are given. A line with no motion named may still stretch bonds.", "The remaining notes are on the crystal's structure and ground state.", "A real form can lie above another if it is made at high pressure or temperature. DFT can also misrank two forms, as r²SCAN puts rutile above anatase, and hcp Co above bcc.", "The gap in r²SCAN is typically 20 to 30% too narrow, by our tests."], "caution": "Some of these results are doubtful; see the notes after them.", "structure": {"cell": {"a": 14.25, "c": 9.515}, "sites": [["Zn", "18f", 0.0215, 0.2118, 0.0843], ["Zn", "18f", 0.0244, 0.2153, 0.4172], ["Ge", "18f", 0.0197, 0.2143, 0.7499], ["O", "18f", 0.0026, 0.3279, 0.7484], ["O", "18f", 0.0844, 0.2089, 0.9037], ["O", "18f", 0.0878, 0.2107, 0.5976], ["O", "18f", 0.1015, 0.214, 0.2501]], "relaxed_in": "r²SCAN", "starting_structure": "a measured one from the Crystallography Open Database"}, "values": {"infrared_active_lines": 40, "strongest_line_cm-1": 725, "its_intensity_km_per_mol": 813, "total_intensity_km_per_mol": 3627, "highest_polar_longitudinal_frequency_cm-1": 814, "lines": [{"frequency_cm-1": 65, "symmetry": "Ag", "relative_intensity": null, "raman_active": true, "kinetic_energy": "Zn 56%, Ge 27%, O 18%"}, {"frequency_cm-1": 221, "symmetry": "Eu (⊥ c)", "relative_intensity": 15, "raman_active": false, "kinetic_energy": "Zn 50%, O 39%"}, {"frequency_cm-1": 489, "symmetry": "Au (∥ c)", "relative_intensity": 24, "raman_active": false, "kinetic_energy": "O 89%"}, {"frequency_cm-1": 522, "symmetry": "Eu (⊥ c)", "relative_intensity": 94, "raman_active": false, "kinetic_energy": "O 88%"}, {"frequency_cm-1": 526, "symmetry": "Au (∥ c)", "relative_intensity": 52, "raman_active": false, "kinetic_energy": "O 87%"}, {"frequency_cm-1": 725, "symmetry": "Eu (⊥ c)", "relative_intensity": 100, "raman_active": false, "kinetic_energy": "O 86%", "motion": "stretches Ge–O"}, {"frequency_cm-1": 728, "symmetry": "Au (∥ c)", "relative_intensity": 31, "raman_active": false, "kinetic_energy": "O 86%", "motion": "stretches Ge–O"}, {"frequency_cm-1": 737, "symmetry": "Au (∥ c)", "relative_intensity": 24, "raman_active": false, "kinetic_energy": "O 86%", "motion": "stretches Ge–O"}, {"frequency_cm-1": 761, "symmetry": "Eu (⊥ c)", "relative_intensity": 14, "raman_active": false, "kinetic_energy": "O 87%", "motion": "stretches Ge–O"}, {"frequency_cm-1": 798, "symmetry": "Eu (⊥ c)", "relative_intensity": 0, "raman_active": false, "kinetic_energy": "O 90%", "motion": "stretches Ge–O"}], "all_absorbing_lines_cm-1": [72, 91, 99, 107, 114, 115, 125, 142, 157, 173, 183, 195, 207, 212, 221, 224, 234, 246, 288, 290, 296, 303, 316, 319, 482, 489, 522, 526, 551, 552, 567, 571, 725, 728, 737, 761, 779, 783, 792, 798], "their_relative_intensities": [0, 0, 0, 0, 0, 0, 7, 5, 0, 0, 8, 4, 14, 1, 15, 0, 0, 9, 4, 0, 1, 5, 4, 0, 2, 24, 94, 52, 9, 0, 3, 2, 100, 31, 24, 14, 2, 8, 1, 1]}, "ground_state": {"method": "r²SCAN", "program": "dft", "energy_above_hull_meV_per_atom": 8, "magnetic_order": "none"}, "notes_on_the_results": {"notes": ["The second strongest line, at 522 cm⁻¹, is 94% as strong as the strongest, so a small error could make them change places.", "The Born charges, as means over directions and each element's atoms, are 2.15 for Zn, 3.19 for Ge and −1.87 for O.", "The remaining notes are on the crystal's structure and ground state.", "The crystal lies 8 meV per atom above another structure of this formula, one from Alexandria in space group P4_122."]}, "run_times": {"this_property": ["r²SCAN DFPT Γ-point phonons, permittivity and Born charges with their ground state (42 atoms, 3×3×3 k-mesh, 4×4×4 k-mesh for the field's response in a reduced basis): 77 min on 16 vCPUs (AMD EPYC)."]}}